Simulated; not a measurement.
{"property": "binding of a point defect to a dislocation", "host": "GaAs", "host_structure": "zinc-blende", "dislocation": "Lomer edge dislocation", "burgers_vector": "1/2⟨110⟩, 4.01 Å long", "line": "⟨110⟩", "glide_plane": "{001}", "core": "Ga core", "form": "5/7 ring (rings as seen along the line)", "defect": "interstitial F", "series": ["Interstitials at the Lomer edge dislocation (Ga core) in GaAs, by defect", "Interstitial F at the dislocations of GaAs, by dislocation"], "definition": "The defect's energy in the perfect crystal less that at its best place found at the core, each over the same cell without it, so that a positive value means attraction. The defect is defined by the atoms added and removed, and may take any shape. The main value has the Fermi level 47% of the way up each method's own gap, which is about as near to the middle as the clean cores stay neutral in HSE06, and on each side the charge that HSE06 makes stable there, among those found. The cores' own bands keep their filling.", "cell": "A periodic cell of 560 atoms, 16.0 Å long along the line, has two straight dislocations of opposite sign. Each lies 20 Å from the nearest other, and the cell was strained to cancel its mean stress, except along the line. The two cores are chemically unlike, and can carry opposite charges, which shifts each one's electrostatic potential. One dislocation takes the defect.", "method": "Plane-wave PAW DFT in our DFT code, at 0 K, with no vibrations or spin–orbit coupling. Every run has a cutoff of 330 eV (the middle of its fade, and below the program's default for many elements), with our DFT code's larger frozen core for As, and Gaussian smearing of 0.01 eV. r²SCAN relaxed the structures, at its own lattice. The values in HSE06 and a dielectric-dependent r²SCAN hybrid (8.6% exact exchange, which is 1/ε∞ in r²SCAN) are single points on those. Each supercell's energy follows our DFT code's search for lower electronic states, magnetic ones included. The reference is a perfect supercell of 576 atoms with the same length along the line. Forces are under 0.02 eV/Å, at the k-point (¼, ¼, ¼). Charged cells have Kumagai and Oba's correction, with r²SCAN's static permittivity (a mean of 13.7), and the two cells are aligned by the potential at the atoms farthest from the cores. A charge counts only where our own test finds its carriers bound to the defect, and not spread through the cell or along a core. A carrier that only a hybrid's own relaxation would trap is missed.", "search": "At the core the learned potential PET-MAD made 94 relaxations, from unlike hollows and other places and from random leaps. At each charge of the main search another learned potential relaxed 74 starts. DFT relaxed 15 structures: the lowest of those, and at other charges its own lowest and some with a bond opened. The perfect crystal was searched likewise, with 8 in DFT.", "known_errors": "This kind of calculation missed its small check against measurements. In Si, r²SCAN binds neutral O 44% and neutral B 90% more strongly than measured, and neutral Au 53% more weakly, though measurements average over sites. A weaker check of sites, mostly against images of nitride alloys, passed with 9 of 10: in eight cases in GaN, AlN and diamond (four from one experiment) r²SCAN puts the solute on the observed side of the core, as its size alone would, and in GaN it picks the dislocation that gathers more Al, but not the one that gathers more Mg. Binding energies in other hosts, and the charge levels, are unchecked. In 15 repeats, a cell with 1.8 times the atoms changed r²SCAN's binding by 0.025 eV (3%) on average, and by up to 0.08 eV (20%) for a charged dopant in GaAs. In 5, a longer line changed it by 0.016 eV (1%) on average. In 29 random cases, two searches from different seeds, one twice as wide and neither with exchanges of atoms, gave main values within 0.05 eV in 25. For a vacancy and an interstitial in SiC they differed by 0.6 and 0.7 eV (19 and 66%). In 6 cases the energy at some charge differed by over 0.1 eV, so the other charges and the levels are less sure. On 67 bindings in 14 semiconductors, r²SCAN in VASP differed by 0.024 eV (2%) on average, and at most by 0.18 eV (43%), for Cu in InP. That leaves out five in which VASP ended in another spin state, and those in which it gave no value. In 58 tests of r²SCAN, PBEsol and RPBE on small cells, these settings gave forces within 0.5% of those at 600 eV with the default cores.", "doubts": ["A charged defect's binding here includes the electrostatic potential of a charged line, which depends on the distance to the other core, and in a real crystal on its screening.", "Some of these results are doubtful; see the notes after them."], "charge": {"at_the_core": 1, "in_the_perfect_crystal": -1}, "binding_energy_eV": {"r²SCAN": 1.8, "HSE06": 1.96, "dielectric-dependent r²SCAN hybrid": 1.91}, "agreement": "All find attraction. They span 0.16 eV, or 8% of their mean size.", "by_charge": {"+3": {"r²SCAN at the core": "2 Ga at 1.92 Å, 0.0 μB, but not stable while the clean core is neutral, so the core itself may hold these carriers", "r²SCAN in the perfect crystal": "not calculated"}, "+2": {"r²SCAN at the core": "leaves holes in a band", "r²SCAN in the perfect crystal": "not calculated"}, "+1": {"r²SCAN at the core": "2 Ga at 1.92 Å, 0.0 μB", "r²SCAN in the perfect crystal": "1 As + 1 Ga at 1.87–1.95 Å, 0.0 μB, and metastable, as freeing carriers to a band gains 0.08 eV"}, "0": {"r²SCAN at the core": "leaves electrons in a band", "r²SCAN in the perfect crystal": "leaves holes in a band"}, "−1": {"r²SCAN at the core": "1 Ga at 1.91 Å, 0.0 μB, and metastable, as freeing carriers to a band gains 0.50 eV", "r²SCAN in the perfect crystal": "4 Ga at 2.30–2.33 Å, 0.0 μB"}, "−3": {"r²SCAN at the core": "leaves electrons in a band", "r²SCAN in the perfect crystal": "not calculated"}}, "charge_levels": {"about": "Transitions between the charges that count, in eV above the perfect crystal's valence edge, so with no shallow, hydrogen-like ones. HSE06 has only the charges that r²SCAN makes stable in or near its gap, at the core or in the crystal. The core's are given only within the window in which the clean core stays neutral, as judged by the clean array's bands and by opening a bond to trap two carriers.", "r²SCAN": {"crystal's_gap": 0.96, "in_the_perfect_crystal": "none found", "window": [0.24, 0.37], "at_the_core": "none found", "binding_eV_with_the_Fermi_level_at_the_window's_ends": [2.22, 1.96]}, "HSE06": {"crystal's_gap": 1.36, "in_the_perfect_crystal": {"+1/−1": 0.23}, "window": [0.28, 0.69], "at_the_core": "none found", "binding_eV_with_the_Fermi_level_at_the_window's_ends": [2.68, 1.86]}}, "structures_in_r²SCAN": {"about": "Of the main states. Atoms are given in Å from the guest, with z along the line, and at the core y normal to {001}. The crystal's nearest neighbours are 2.45 Å apart. An interstitial's clean site is the six nearest atoms of the clean cell. A Löwdin charge depends on its basis, and suits only a comparison of the two places.", "clean_core": {"period_ang": 4.01, "in_8.02_ang_of_line": {"rings_of_3_4_5_or_7_atoms": {"5": 4, "7": 4}, "atoms_without_their_four_usual_neighbours": {"Ga bonded to 3 As and 1 Ga": 4}}, "shortest_and_longest_bonds_ang": {"Ga–As": [2.37, 2.71], "Ga–Ga": [2.43, 2.44]}, "least_and_greatest_bond_angle_deg": [98, 133]}, "at_the_core": {"ang_from_the_core's_middle": 0.9, "side": "the extra half-plane's (compressed)", "clean_site's_Voronoi_volume_percent_over_the_crystal's": -0.5, "electron's_potential_energy_at_the_clean_site_over_the_far_atoms'_eV": 0.68, "nearest_atoms": "2 Ga at 1.92 Å", "host_atoms_that_moved_over_0.3_bonds": 0, "Lowdin_charge_e": -0.44, "moment_added_to_the_cell_muB": 0.0, "charge_correction_eV": 0.05, "atoms": ["F 0.00 0.00 0.00", "Ga -1.73 -0.84 0.00", "Ga 1.73 -0.84 0.00", "As 3.06 1.11 0.00", "As -3.06 1.11 0.00", "As 1.83 -2.04 2.07", "As -1.83 -2.04 2.07", "As -1.83 -2.04 -2.07", "As 1.83 -2.04 -2.07", "Ga 2.45 2.43 2.02", "Ga -2.45 2.43 2.02", "Ga -2.45 2.43 -2.02", "Ga 2.45 2.43 -2.03", "Ga 0.00 -3.55 1.97", "Ga 0.00 -3.55 -1.98", "As 0.00 3.61 2.00", "As 0.00 3.61 -2.00", "Ga 1.22 -0.69 4.04", "Ga -1.22 -0.69 4.04", "Ga -1.22 -0.69 -4.04", "Ga 1.22 -0.69 -4.04"]}, "in_the_perfect_crystal": {"nearest_atoms": "4 Ga at 2.30–2.33 Å", "host_atoms_that_moved_over_0.3_bonds": 0, "Lowdin_charge_e": -0.52, "moment_added_to_the_cell_muB": 0.0, "charge_correction_eV": 0.06, "atoms": ["F 0.00 0.00 0.00", "Ga -2.17 -0.77 0.00", "Ga 0.01 2.32 0.00", "Ga 1.10 -0.78 -1.90", "Ga 1.10 -0.78 1.90", "As -2.37 1.68 0.00", "As -1.18 -1.68 -2.06", "As -1.18 -1.68 2.06", "As 1.20 1.68 -2.05", "As 1.20 1.68 2.06", "As 2.38 -1.68 0.00"]}}, "notes_on_the_results": {"doubts": ["In r²SCAN the clean cell would itself take up charge at that Fermi level, so the neutral line isn't the true reference there.", "So whatever happens over about 5 Å from a core may owe more to the cell than to a lone dislocation."]}, "run_times": ["r²SCAN relaxation of the host alone in the dipole's cell, with a search for lower electronic states, in our DFT code (560 atoms): 49 s on one H200.", "a search of a defect's sites and shapes, with the learned potential PET-MAD, 2 runs (560 to 576 atoms): 275 to 325 s each on 16 vCPUs (AMD EPYC, Intel Xeon).", "r²SCAN relaxation of the defect in the dipole's cell, with a search for lower electronic states, in our DFT code, 15 runs (561 atoms): 47 to 120 s each on one H100.", "relaxations with a learned potential, and not DFT, 11 runs (561 to 577 atoms): 7 to 23 s each on one shared H100.", "HSE06 single point of the defect in the dipole's cell, with a search for lower electronic states, in our DFT code, 3 runs (561 atoms): 97 to 101 s each on one H100.", "HSE06 single point of the host alone in the dipole's cell, with a search for lower electronic states, in our DFT code (560 atoms): 83 s on one H200.", "r²SCAN relaxation of carriers that the clean core traps, in the dipole's cell, with a search for lower electronic states, in our DFT code, 2 runs (560 atoms): 45 to 52 s each on one H200.", "HSE06 single point of carriers that the clean core traps, in the dipole's cell, with a search for lower electronic states, in our DFT code (560 atoms): 82 s on one H200.", "dielectric-dependent r²SCAN hybrid single point of the defect in the dipole's cell, with a search for lower electronic states, in our DFT code (561 atoms): 122 s on one H100.", "dielectric-dependent r²SCAN hybrid single point of the host alone in the dipole's cell, with a search for lower electronic states, in our DFT code (560 atoms): 116 s on one H200.", "r²SCAN relaxation of the host alone in the perfect supercell, with a search for lower electronic states, in our DFT code (576 atoms): 41 s on one H100.", "r²SCAN relaxation of the defect in the perfect supercell, with a search for lower electronic states, in our DFT code, 8 runs (577 atoms): 47 to 129 s each on one H100.", "HSE06 single point of the defect in the perfect supercell, with a search for lower electronic states, in our DFT code, 2 runs (577 atoms): 102 to 110 s each on one H100.", "HSE06 single point of the host alone in the perfect supercell, with a search for lower electronic states, in our DFT code (576 atoms): 87 s on one H200.", "dielectric-dependent r²SCAN hybrid single point of the defect in the perfect supercell, with a search for lower electronic states, in our DFT code (577 atoms): 133 s on one H100.", "dielectric-dependent r²SCAN hybrid single point of the host alone in the perfect supercell, with a search for lower electronic states, in our DFT code (576 atoms): 114 s on one H200."]}